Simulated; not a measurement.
{"formula": "SrNiSi2", "space_group": "R-3m", "property": "orbital make-up of the electronic states", "method": {"name": "r²SCAN, with Löwdin's projections of the states", "program": "our DFT code", "known_error": "In our tests on 61 crystals, our DFT code and VASP agreed within 0.05 eV on a centre and 1 point on a share nine times in ten, but another choice of orbitals often changes a share by 10 to 60% of itself, and typically moves a centre by 0.1 eV, or by 0.3 for an early metal's d and 0.7 for a metal's p."}, "notes": ["Our DFT code projects the states on free atoms' orbitals, made orthogonal by Löwdin's method, and our own script averages over energy, so counts and shares are approximate.", "A shell's centre is the mean energy of the middle 80% of its filled states, over all its element's atoms, and its marks are the means around their 10% and 90% points. Its count includes its share of the bonds, so a formally empty shell has one too.", "Energies are from the Fermi level, and states are counted down to −12 eV, or −17 for Si 3p. A shell may have gaps between its marks, so its centre is a mean and needn't be a level. Weight in a distant band can pull a mark far out, and the centre too.", "Densities of states are of both spins, and are converged to about 5%, except beside narrow peaks and in dips. Those at the Fermi level are averaged over about 0.1 eV, so beside a steep edge they take in its tail.", "The rest of the states lies in shells that aren't named, such as most elements' outer s, or in no orbital, as between the atoms. Most metals' empty p shells aren't projected on, so their neighbours' counts and shares take in part of that weight.", "The empty d shell of Sr is projected on for the shares, and not for the counts.", "The d shell of Sr is wide enough to take in part of the neighbours' states, so its weight at the Fermi level can be too high."], "values": {"filled_shells": {"Ni 3d": {"electrons_per_atom": 8.9, "centre_eV": -2.46, "lower_mark_eV": -4.2, "upper_mark_eV": -1.1}, "Si 3p": {"electrons_per_atom": 3.2, "centre_eV": -3.43, "lower_mark_eV": -7.8, "upper_mark_eV": -0.7}}, "states_at_the_fermi_level_per_eV_per_atom": 0.29, "mean_states_per_eV_per_atom_in_ranges_from_the_fermi_level": {"−1.5 to 0 eV": 0.54, "−0.3 to 0 eV": 0.33, "0 to 0.3 eV": 0.28, "0 to 1.5 eV": 0.27}, "shares_at_the_fermi_level_percent": {"Si 3p": 40, "Sr 4d": 31, "Ni 3d": 19, "the rest": 10}, "states_at_the_fermi_level_per_eV_per_atom_of_its_element": {"Sr 4d": 0.37, "Ni 3d": 0.22, "Si 3p": 0.23}}, "structure": {"cell": {"a": 3.909, "c": 17.166}, "sites": [["Sr", "3a", 0, 0, 0], ["Ni", "3b", 0, 0, 0.5], ["Si", "6c", 0, 0, 0.2039]], "relaxed_in": "r²SCAN", "starting_structure": "a calculated one from the Alexandria database"}, "ground_state": {"method": "r²SCAN", "program": "our DFT code", "energy_above_hull_meV_per_atom": 0, "magnetic_order": "none"}, "notes_on_the_results": {"notes": ["Within 1.5 eV of the Fermi level the density of states, per eV and atom and averaged over about 0.1 eV, is highest (0.97) at −0.65 eV. It stays above half of that from −1.03 to −0.43 eV. Within 1.5 eV of the Fermi level it is lowest (0.24) at +0.80 eV."]}, "run_times": {"this_property": ["Our DFT code, r²SCAN single point with density of states, 2 runs (4 atoms, 11×11×11 k-mesh, 20×20×20 k-mesh for the density of states): 12 s each on 16 vCPUs (AMD EPYC).", "Of these, the runs added for the analysis of the shells (methods run: r²SCAN) used 3.2 vCPU-minutes.", "Of these, the runs added for the analysis of the Fermi level (methods run: r²SCAN) used 3.2 vCPU-minutes.", "A calculation may also rest on runs that weren't added for it."]}}